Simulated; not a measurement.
{"formula": "Y2ScRhGa3Sn2", "space_group": "Amm2", "property": "plasma frequency and Fermi velocity", "method": {"name": "r²SCAN", "program": "The DFT code and BoltzTraP2 26.3.1", "known_error": "In our tests on 28 metals, its plasma frequencies missed the measured ones by 13% in the median and were mostly too high, most of all in the magnets Fe and FeSn, at 1.7 and 2.6 times the measured."}, "notes": ["BoltzTraP2 interpolated the bands from 480 irreducible k-points. The sums over the Fermi surface are at 300 K, without spin–orbit coupling. The plasma frequency is Drude's, unscreened. All electrons are taken to have one mean free path λ, which isn't calculated. Correlations that make electrons heavier are left out."], "structure": {"cell": {"a": 4.272, "b": 12.098, "c": 7.307}, "sites": [["Y", "4d", 0, 0.1982, 0], ["Sc", "2a", 0, 0, 0.4264], ["Rh", "2a", 0, 0, 0.7866], ["Ga", "2b", 0.5, 0, 0.0082], ["Ga", "4e", 0.5, 0.1148, 0.6855], ["Sn", "4e", 0.5, 0.1565, 0.3]], "relaxed_in": "r²SCAN", "starting_structure": "a calculated one from the Open Quantum Materials Database"}, "values": {"plasma_frequency_eV": 2.96, "rms_fermi_velocity_1e5_m_per_s": 4.37, "resistivity_times_mean_free_path_1e-16_ohm_m2": 26.3, "lowest_plasma_frequency_eV": 2.85, "highest_plasma_frequency_eV": 3.09, "resistivity_times_mean_free_path_along_best_axis_1e-16_ohm_m2": 22.2, "resistivity_times_mean_free_path_along_worst_axis_1e-16_ohm_m2": 30.6}, "ground_state": {"method": "r²SCAN", "program": "dft", "energy_above_hull_meV_per_atom": 54, "magnetic_order": "none"}, "notes_on_the_results": {"notes": ["The plasma frequency is 3.09 eV along a, 2.94 along c and 2.85 along b, with a root mean square of 2.96. On their own k-mesh, these sums have 0.37 states per eV and atom at the Fermi level.", "The resistivity times λ is 22.2 × 10⁻¹⁶ Ω m² along a, 27.4 along c and 30.6 along b, with a harmonic mean of 26.3."]}, "run_times": {"this_property": ["r²SCAN single point with band energies (9 atoms, 240 k-points, bands at 81 k-points): 30 s on 4 vCPUs (AMD EPYC).", "r²SCAN single point with band energies, 4 runs (9 atoms, 240 k-points): from 15 s (bands at 180 k-points) to 28 s (bands at 320 k-points) on 16 vCPUs (AMD EPYC), summing to 95 s.", "BoltzTraP2, band interpolation and Boltzmann transport, 3 runs (9 atoms): from 4 s (5 bands, 81 irreducible k-points) to 5 s (6 bands, 480 irreducible k-points) on 4 vCPUs (AMD EPYC), summing to 14 s.", "Together these used 28 vCPU-minutes."]}}